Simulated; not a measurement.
{"material": "amorphous SiO₂/largely crystalline HfO₂ with an oxide layer of 50% Ag and 50% Tl", "family": "dipole layers between amorphous silica and largely crystalline hafnia", "design": {"dopant": "Ag", "codopant": "Tl", "share": 50}, "added_cations_1e14_per_cm2": {"Ag": 3.63, "Tl": 3.63}, "method": "Learned potentials made this structure. NEP89 quenched the two films, and PET-MAD relaxed them, and then, with every mass set to 25 u, melted the middle of the stack at 5000 K, held it at 3200 K for 4.5 ps, cooled it to 1400 K in 9 ps and then to 100 K, and relaxed it. r²SCAN at 500 eV (PAW, Γ point, dipole correction) then relaxed it for up to 12 steps, towards 0.12 eV/Å. Atoms tagged 0 stayed where the potentials put them, and those tagged 2 moved as one body. The undoped stacks' and crystalline oxides' values were calculated beforehand in the DFT code, with the same PAW files. A threshold shift is the vacuum step of a blank, which is the same stack with a layer of HfO₂, less this stack's.", "check_against_measurements": "This method missed its check: for six elements, differences between mean shifts were 0.32 V off, where 0.25 was allowed and predicting no change gives 0.44. That supports a large change's direction, and not its size. The other quantities are unchecked. No measured shift was compared for Ag. No measured shift was compared for Tl.", "limits": "There is no silicon channel, gate metal or fixed charge, and the layer was put at the interface by hand. The potentials have no explicit long-range electrostatics. PET-MAD's energies favour large dipoles more than r²SCAN's do, so it probably exaggerates differences between layers. The slab's free faces can set its gap. The melt's height is fixed by an assumed volume for each oxide, which the added thickness mostly repeats.", "note": "This is one small glass. Its step scatters from glass to glass by 0.6 to 1.2 V, depending on the layer, so only the mean of many is a prediction. A state's shares are as the DFT code divides it among the atoms, and another division would give other shares.", "zero_of_the_shifts": "The blank only adds HfO₂ to HfO₂, which should shift nothing, yet its vacuum step lies 0.26 ± 0.05 V from that of the stack with no layer, for an unknown cause. So the zero of these shifts is unsure by about that much, and those from the blank were mostly more negative than the measured ones.", "threshold_shift_of_all_cells_V": {"mean": -0.949, "standard_error": 0.081, "cells": 123, "mean_from_the_stack_with_no_layer": -0.672}, "r2SCAN": {"vacuum_step_hafnia_less_silica_eV": 1.442, "slab_gap_eV": 0.551, "highest_filled_state_shares": {"O": 0.42, "Si": 0.01, "Hf": 0.02, "Ag": 0.5, "Tl": 0.05}, "lowest_empty_state_shares": {"O": 0.43, "Si": 0.06, "Hf": 0.0, "Ag": 0.51, "Tl": 0.0}, "threshold_shift_V": -2.942, "largest_force_left_eV_per_angstrom": 0.356, "dopants": {"Ag": {"effective_coordination_number": 2.26, "oxygen_bond_angstrom": 2.171, "share_of_its_oxygens_on_Si": 0.57, "share_of_its_oxygens_on_Hf": 0.43}, "Tl": {"effective_coordination_number": 2.98, "oxygen_bond_angstrom": 2.558, "share_of_its_oxygens_on_Si": 0.54, "share_of_its_oxygens_on_Hf": 0.46}}, "Si_O_Si_bridges": 46, "oxygens_on_one_Si": 4, "O_O_bonds": 0}, "structure_from_the_learned_potentials": {"cell_angstrom": [10.5, 10.5, 29.0], "elements": "O Si O O O O Si O O O Si O O O Si O O Si O Si O Si O O O Si O Si Si O Si Si O O O O Si O O O O O Si O O O O O Si Si Si Si O O O O O O O O Si O O Si Si Si O O Si O Si O O Hf O Hf Hf Hf Hf O Hf O Hf Hf O O Hf O Hf O Hf O Hf O O Hf O O O Hf O Hf O O O O O O O O O O Hf O O O O O O O O O O O Hf Hf Hf O Hf O O Hf O O O O Hf O Hf O Hf O O O Ag Tl O Tl O Ag Tl Ag O O Tl Ag", "tags": "010100001001101001000101011101000010001111011110110101011011111010010011112211221221121212112222111112212221122121222111122212211112121112222121111111111111", "positions_angstrom": [[2.121, 7.28, 5.451], [6.263, 9.364, 10.001], [10.264, 1.556, 8.186], [4.645, 3.66, 13.789], [2.691, 8.242, 7.941], [8.355, 8.876, 7.006], [4.831, 10.38, 6.335], [0.05, 10.174, 6.226], [5.583, 2.038, 11.946], [6.27, 8.581, 8.574], [0.687, 0.964, 6.963], [2.144, 9.375, 11.307], [1.534, 2.732, 10.061], [10.127, 7.461, 5.823], [1.069, 8.183, 11.46], [0.096, 8.623, 8.238], [5.405, 4.219, 6.601], [5.69, 4.68, 10.144], [1.073, 3.748, 7.791], [0.381, 2.865, 8.946], [3.674, 9.359, 5.757], [9.191, 3.25, 11.418], [3.021, 3.514, 5.928], [7.516, 8.822, 10.847], [0.8, 4.905, 5.468], [4.812, 5.258, 14.222], [6.296, 5.615, 13.543], [4.373, 3.067, 12.307], [0.868, 6.426, 6.035], [4.486, 4.203, 11.11], [1.425, 3.586, 6.216], [3.498, 0.993, 8.558], [4.831, 1.484, 5.861], [4.603, 10.494, 7.928], [6.518, 0.526, 9.886], [6.742, 6.724, 6.844], [9.913, 8.779, 6.776], [4.023, 2.496, 8.16], [3.462, 0.752, 10.138], [1.741, 4.841, 11.845], [8.134, 9.638, 13.328], [8.484, 4.453, 12.233], [6.857, 8.356, 7.088], [1.408, 7.264, 12.738], [1.363, 5.196, 14.474], [9.604, 3.521, 9.795], [6.672, 5.677, 10.932], [1.055, 6.288, 7.654], [2.017, 5.818, 13.168], [7.423, 5.713, 12.372], [1.317, 7.613, 8.544], [8.492, 8.636, 12.145], [0.813, 2.128, 5.813], [10.056, 8.746, 11.628], [2.126, 0.716, 7.705], [4.036, 10.482, 12.778], [2.837, 2.528, 12.305], [6.137, 9.443, 6.092], [6.466, 3.227, 9.765], [1.273, 7.281, 10.105], [3.636, 10.063, 11.316], [8.165, 1.992, 11.347], [3.639, 6.02, 13.369], [5.452, 5.758, 7.215], [6.654, 1.871, 10.761], [3.242, 7.932, 6.423], [4.287, 6.706, 6.608], [4.815, 9.105, 10.659], [4.372, 2.923, 6.617], [5.309, 5.519, 8.821], [1.569, 3.26, 11.615], [8.275, 7.051, 12.594], [4.402, 4.471, 19.821], [8.003, 5.713, 18.082], [2.702, 3.319, 21.528], [4.452, 4.733, 22.013], [4.488, 5.749, 17.937], [9.709, 3.044, 19.38], [4.451, 9.98, 22.027], [6.206, 5.845, 21.733], [6.221, 8.395, 19.366], [9.7, 3.315, 21.531], [0.951, 4.731, 22.013], [2.759, 8.241, 19.413], [6.242, 6.99, 17.75], [2.701, 0.593, 21.731], [9.678, 8.289, 19.411], [4.45, 8.606, 23.499], [0.945, 0.453, 18.391], [7.948, 3.358, 23.486], [4.266, 0.315, 17.894], [6.2, 4.425, 17.906], [9.702, 2.064, 23.115], [2.701, 8.567, 21.543], [4.448, 3.361, 23.484], [0.953, 9.979, 22.027], [9.878, 1.638, 17.868], [7.937, 7.204, 19.583], [0.978, 1.945, 19.786], [0.973, 5.744, 18.293], [4.66, 1.97, 19.096], [7.954, 4.731, 22.017], [0.951, 6.165, 23.544], [8.014, 9.719, 19.857], [4.452, 0.922, 23.544], [6.199, 3.321, 21.529], [6.199, 8.568, 21.544], [1.014, 4.46, 19.879], [7.994, 4.457, 19.86], [0.952, 0.921, 23.545], [0.954, 3.36, 23.484], [9.758, 9.642, 17.853], [2.702, 7.312, 23.122], [4.511, 7.16, 19.507], [7.957, 6.165, 23.547], [9.701, 0.588, 21.736], [6.204, 0.593, 21.733], [0.975, 7.172, 19.727], [4.456, 0.452, 15.979], [2.54, 1.615, 17.844], [0.918, 9.689, 19.936], [9.703, 5.843, 21.729], [9.7, 8.564, 21.542], [4.452, 6.166, 23.542], [6.187, 3.229, 19.462], [7.95, 9.978, 22.029], [6.202, 2.069, 23.114], [9.813, 4.396, 17.946], [2.742, 3.063, 19.347], [7.776, 1.977, 19.206], [2.584, 9.602, 17.908], [2.702, 2.07, 23.113], [6.232, 9.902, 17.949], [2.7, 5.845, 21.728], [9.779, 6.887, 17.866], [4.408, 9.677, 19.841], [8.113, 0.41, 17.95], [7.952, 0.92, 23.549], [9.703, 7.311, 23.122], [0.952, 8.606, 23.499], [6.204, 7.314, 23.124], [2.676, 6.849, 17.824], [7.947, 8.605, 23.5], [8.033, 5.44, 16.05], [9.915, 5.346, 15.181], [2.833, 9.686, 14.695], [4.689, 5.542, 15.782], [6.958, 7.688, 15.42], [0.074, 2.831, 12.16], [6.127, 0.088, 14.539], [2.361, 2.947, 15.571], [7.947, 2.688, 8.099], [7.754, 1.066, 16.095], [2.657, 4.354, 17.812], [9.63, 0.569, 14.588], [7.812, 3.241, 15.97]]}, "structure_after_r2SCAN": {"cell_angstrom": [10.5, 10.5, 29.0], "elements": "O Si O O O O Si O O O Si O O O Si O O Si O Si O Si O O O Si O Si Si O Si Si O O O O Si O O O O O Si O O O O O Si Si Si Si O O O O O O O O Si O O Si Si Si O O Si O Si O O Hf O Hf Hf Hf Hf O Hf O Hf Hf O O Hf O Hf O Hf O Hf O O Hf O O O Hf O Hf O O O O O O O O O O Hf O O O O O O O O O O O Hf Hf Hf O Hf O O Hf O O O O Hf O Hf O Hf O O O Ag Tl O Tl O Ag Tl Ag O O Tl Ag", "tags": "010100001001101001000101011101000010001111011110110101011011111010010011112211221221121212112222111112212221122121222111122212211112121112222121111111111111", "positions_angstrom": [[2.121, 7.28, 5.451], [6.34, 9.34, 10.02], [10.264, 1.556, 8.186], [4.845, 3.559, 13.654], [2.691, 8.242, 7.941], [8.355, 8.876, 7.006], [4.831, 10.38, 6.335], [0.05, 10.174, 6.226], [5.644, 1.906, 11.792], [6.27, 8.581, 8.574], [0.687, 0.964, 6.963], [2.256, 9.241, 11.163], [1.576, 2.636, 9.998], [10.127, 7.461, 5.823], [1.187, 8.077, 11.434], [0.096, 8.623, 8.238], [5.405, 4.219, 6.601], [5.794, 4.615, 10.074], [1.073, 3.748, 7.791], [0.381, 2.865, 8.946], [3.674, 9.359, 5.757], [9.29, 3.194, 11.39], [3.021, 3.514, 5.928], [7.671, 8.818, 10.732], [0.8, 4.905, 5.468], [5.003, 5.149, 14.091], [6.456, 5.59, 13.428], [4.482, 2.97, 12.201], [0.868, 6.426, 6.035], [4.592, 4.133, 11.036], [1.425, 3.586, 6.216], [3.498, 0.993, 8.558], [4.831, 1.484, 5.861], [4.603, 10.494, 7.928], [6.627, 0.496, 9.767], [6.742, 6.724, 6.844], [9.913, 8.779, 6.776], [4.023, 2.496, 8.16], [3.489, 0.712, 10.116], [1.862, 4.786, 11.706], [8.305, 9.579, 13.218], [8.576, 4.373, 12.209], [6.857, 8.356, 7.088], [1.559, 7.147, 12.689], [1.686, 4.97, 14.35], [9.686, 3.553, 9.809], [6.811, 5.61, 10.82], [1.055, 6.288, 7.654], [2.221, 5.698, 13.061], [7.559, 5.655, 12.26], [1.317, 7.613, 8.544], [8.642, 8.576, 12.047], [0.813, 2.128, 5.813], [10.204, 8.701, 11.561], [2.126, 0.716, 7.705], [3.929, 10.513, 12.777], [2.934, 2.485, 12.218], [6.137, 9.443, 6.092], [6.564, 3.198, 9.671], [1.289, 7.181, 10.065], [3.662, 10.05, 11.318], [8.267, 1.93, 11.254], [3.84, 5.93, 13.23], [5.452, 5.758, 7.215], [6.76, 1.887, 10.648], [3.242, 7.932, 6.423], [4.287, 6.706, 6.608], [4.934, 9.143, 10.735], [4.372, 2.923, 6.617], [5.309, 5.519, 8.821], [1.658, 3.2, 11.549], [8.431, 6.986, 12.405], [4.877, 3.996, 19.606], [8.464, 5.246, 17.897], [3.187, 2.828, 21.3], [4.937, 4.242, 21.786], [4.94, 5.317, 17.772], [10.192, 2.583, 19.154], [4.937, 9.489, 21.799], [6.692, 5.354, 21.506], [6.695, 7.938, 19.158], [10.186, 2.824, 21.304], [1.437, 4.239, 21.786], [3.21, 7.779, 19.201], [6.71, 6.553, 17.563], [3.187, 0.102, 21.503], [10.154, 7.82, 19.186], [4.936, 8.115, 23.271], [1.422, -0.007, 18.182], [8.433, 2.866, 23.258], [4.742, -0.143, 17.719], [6.65, 3.974, 17.685], [10.188, 1.573, 22.888], [3.186, 8.076, 21.316], [4.934, 2.87, 23.257], [1.438, 9.487, 21.799], [10.363, 1.183, 17.65], [8.416, 6.73, 19.373], [1.456, 1.462, 19.573], [1.434, 5.286, 18.072], [5.146, 1.513, 18.869], [8.439, 4.24, 21.789], [1.437, 5.674, 23.317], [8.497, 9.248, 19.625], [4.938, 0.431, 23.316], [6.684, 2.829, 21.302], [6.685, 8.077, 21.316], [1.486, 3.972, 19.632], [8.468, 3.987, 19.626], [1.438, 0.43, 23.318], [1.44, 2.868, 23.256], [10.236, 9.188, 17.631], [3.188, 6.821, 22.895], [4.974, 6.705, 19.314], [8.443, 5.673, 23.319], [10.187, 0.096, 21.508], [6.689, 0.102, 21.505], [1.426, 6.685, 19.515], [4.907, 0.024, 15.793], [3.017, 1.16, 17.629], [1.406, 9.199, 19.701], [10.188, 5.352, 21.501], [10.185, 8.073, 21.314], [4.937, 5.675, 23.315], [6.661, 2.768, 19.243], [8.436, 9.487, 21.801], [6.688, 1.578, 22.886], [10.268, 3.935, 17.713], [3.218, 2.601, 19.132], [8.251, 1.52, 18.994], [3.064, 9.145, 17.689], [3.188, 1.578, 22.885], [6.715, 9.457, 17.74], [3.186, 5.354, 21.501], [10.239, 6.43, 17.634], [4.886, 9.212, 19.607], [8.593, -0.045, 17.77], [8.438, 0.428, 23.321], [10.189, 6.82, 22.895], [1.438, 8.115, 23.271], [6.689, 6.823, 22.897], [3.122, 6.401, 17.641], [8.433, 8.114, 23.272], [8.383, 4.997, 15.843], [10.252, 4.942, 15.001], [3.384, 9.065, 14.646], [4.972, 5.348, 15.651], [7.571, 7.35, 15.4], [0.176, 2.77, 12.124], [6.54, -0.394, 14.49], [2.729, 2.494, 15.419], [8.208, 0.785, 8.233], [8.22, 0.684, 15.938], [3.139, 3.898, 17.592], [10.05, 0.338, 14.487], [8.195, 2.821, 15.753]]}, "run_times": ["melt and quench of 2 cells with the learned potential PET-MAD, 64 runs (156 atoms): 1,989 to 6,281 s each on 4 vCPUs (AMD EPYC, Intel Xeon).", "r²SCAN relaxation, 124 runs (156 atoms): 122 to 889 s each on 16 vCPUs (AMD EPYC, Intel Xeon).", "HSE06 single point, 4 runs (156 atoms): 450 to 810 s each on 16 vCPUs (AMD EPYC, Intel Xeon)."]}